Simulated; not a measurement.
{"formula": "YCl3·6H2O", "space_group": "P2/c", "property": "electric field gradients and quadrupole couplings", "method": {"name": "r²SCAN+rVV10", "program": "dft", "known_error": "In our tests on 74 crystals, 83 quadrupole couplings of various elements lay typically 10% from the measured ones, and within 25% four times in five, though small ones can be far off."}, "notes": ["The gradients are for atoms at rest. Vzz is the tensor's principal value of largest size. A coupling is the size of eQVzz/h, for the isotope's tabulated quadrupole moment Q (Stone, IAEA, INDC(NDS)-0833, 2021). A site's number counts its element's sites in the structure's order.", "Our tests had no ²H. Where water or a CH₃, NH₃ or NH₄ group turns, a measured coupling is an average, and can be far smaller.", "The remaining notes are on the crystal's structure and ground state.", "In a crystal of molecules, the gap in r²SCAN+rVV10 was typically 35 to 45% narrower than by G₀W₀ in our tests."], "caution": "Some of these results are doubtful; see the notes after them.", "values": {"sites": {"Y": {"Vzz_1e21_V_per_m2": -4.76, "asymmetry": 0.91}, "O1": {"Vzz_1e21_V_per_m2": -14.1, "asymmetry": 0.69, "isotope": "17O", "quadrupole_coupling_size_MHz": 8.73, "highest_NQR_line_MHz": 2.43}, "O2": {"Vzz_1e21_V_per_m2": -14.5, "asymmetry": 0.7, "isotope": "17O", "quadrupole_coupling_size_MHz": 8.98, "highest_NQR_line_MHz": 2.5}, "O3": {"Vzz_1e21_V_per_m2": -14.5, "asymmetry": 0.69, "isotope": "17O", "quadrupole_coupling_size_MHz": 8.96, "highest_NQR_line_MHz": 2.49}, "H1": {"Vzz_1e21_V_per_m2": 3.49, "asymmetry": 0.14, "isotope": "2H", "quadrupole_coupling_size_MHz": 0.241, "highest_NQR_line_MHz": 0.189}, "H2": {"Vzz_1e21_V_per_m2": 3.63, "asymmetry": 0.13, "isotope": "2H", "quadrupole_coupling_size_MHz": 0.251, "highest_NQR_line_MHz": 0.196}, "H3": {"Vzz_1e21_V_per_m2": 3.52, "asymmetry": 0.14, "isotope": "2H", "quadrupole_coupling_size_MHz": 0.243, "highest_NQR_line_MHz": 0.191}, "H4": {"Vzz_1e21_V_per_m2": 3.81, "asymmetry": 0.12, "isotope": "2H", "quadrupole_coupling_size_MHz": 0.263, "highest_NQR_line_MHz": 0.205}, "H5": {"Vzz_1e21_V_per_m2": 3.7, "asymmetry": 0.13, "isotope": "2H", "quadrupole_coupling_size_MHz": 0.256, "highest_NQR_line_MHz": 0.2}, "H6": {"Vzz_1e21_V_per_m2": 3.67, "asymmetry": 0.12, "isotope": "2H", "quadrupole_coupling_size_MHz": 0.254, "highest_NQR_line_MHz": 0.198}, "Cl1": {"Vzz_1e21_V_per_m2": -1.03, "asymmetry": 0.83, "Vzz_axis": "along b", "isotope": "35Cl", "quadrupole_coupling_size_MHz": 2.04, "highest_NQR_line_MHz": 1.13}, "Cl2": {"Vzz_1e21_V_per_m2": 2.97, "asymmetry": 0.41, "Vzz_axis": "at 66° to the line to its nearest atom, an H", "isotope": "35Cl", "quadrupole_coupling_size_MHz": 5.86, "highest_NQR_line_MHz": 3.01}}}, "structure": {"cell": {"a": 7.776, "b": 6.395, "c": 11.876, "beta": 127.18}, "sites": [["Y", "2e", 0, 0.1573, 0.25], ["O", "4g", 0.0531, 0.4222, 0.1398], ["O", "4g", 0.2654, 0.0517, 0.2227], ["O", "4g", 0.3315, 0.308, 0.4359], ["H", "4g", 0.0329, 0.4492, 0.8903], ["H", "4g", 0.1992, 0.4683, 0.1786], ["H", "4g", 0.2474, 0.0911, 0.1363], ["H", "4g", 0.3267, 0.0885, 0.7449], ["H", "4g", 0.37, 0.3437, 0.5285], ["H", "4g", 0.4647, 0.2537, 0.4557], ["Cl", "2f", 0.5, 0.621, 0.25], ["Cl", "4g", 0.2029, 0.163, 0.9441]], "relaxed_in": "r²SCAN+rVV10", "starting_structure": "a calculated one from the Materials Project"}, "ground_state": {"method": "r²SCAN+rVV10", "program": "dft", "energy_above_hull_meV_per_atom": 0, "magnetic_order": "none"}, "notes_on_the_results": {"notes": ["By Löwdin's projections, Cl1's p orbital along the axis of Vzz holds 1.89 electrons, and the two across it 1.86 each on average; Cl2's p orbital along the axis of Vzz holds 1.82 electrons, and the two across it 1.88 each on average. These counts move charge from anions to cations, so they compare only between sites with like neighbours, and to about 0.03 electron. In our tests an imbalance of under 0.2 electron followed the gradient poorly.", "Where the asymmetry is near 1, Vzz's sign and axis say little."]}, "run_times": {"this_property": ["r²SCAN+rVV10 single point with electric field gradients (44 atoms, 90 k-points): 16 s on 16 vCPUs (AMD EPYC).", "r²SCAN+rVV10 single point (44 atoms, 90 k-points): 21 s on 16 vCPUs (AMD EPYC).", "Together these used 9.9 vCPU-minutes."]}}